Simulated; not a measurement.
{"formula": "Nb2AuC", "space_group": "R3m", "property": "electric field gradients and quadrupole couplings", "method": {"name": "r²SCAN", "program": "dft", "known_error": "These runs use's own PAW data, which differ from the ground state's."}, "notes": ["The gradients are for atoms at rest. Vzz is the tensor's principal value of largest size. A coupling is the size of eQVzz/h, for the isotope's tabulated quadrupole moment Q (Stone, IAEA, INDC(NDS)-0833, 2021). A site's number counts its element's sites in the structure's order.", "Spin–orbit coupling is left out, which can move the gradients at and beside Au. In our tests it moved some heavy elements' by next to nothing, and Bi's in Bi₂Se₃ by over half."], "caution": "Some of these results are doubtful; see the notes after them.", "values": {"sites": {"Nb1": {"Vzz_1e21_V_per_m2": 3.63, "asymmetry": 0.0, "isotope": "93Nb", "quadrupole_coupling_size_MHz": 28.1, "highest_NQR_line_MHz": 4.68}, "Nb2": {"Vzz_1e21_V_per_m2": 2.92, "asymmetry": 0.0, "isotope": "93Nb", "quadrupole_coupling_size_MHz": 22.6, "highest_NQR_line_MHz": 3.77}, "Au": {"Vzz_1e21_V_per_m2": -35.0, "asymmetry": 0.0, "Vzz_axis": "along c", "isotope": "197Au", "quadrupole_coupling_size_MHz": 463, "highest_NQR_line_MHz": 232}, "C": {"Vzz_1e21_V_per_m2": 0.11, "asymmetry": 0.0}}}, "structure": {"cell": {"a": 3.151, "c": 20.882}, "sites": [["Nb", "3a", 0, 0, 0], ["Nb", "3a", 0, 0, 0.2187], ["Au", "3a", 0, 0, 0.4415], ["C", "3a", 0, 0, 0.6098]], "relaxed_in": "r²SCAN", "starting_structure": "a calculated one from the Alexandria database"}, "ground_state": {"method": "r²SCAN", "program": "dft", "energy_above_hull_meV_per_atom": 28, "magnetic_order": "none"}, "notes_on_the_results": {"notes": ["By Löwdin's projections in the DFT code, Au's d orbitals hold 9.57 electrons, and dxy + dx²−y² − (dxz + dyz)/2 − dz² is +0.08, with z along the axis of Vzz. These counts move charge from anions to cations, so they compare only between sites with like neighbours, and to about 0.03 electron. A positive imbalance makes Vzz more positive, but uneven p orbitals, which aren't counted, often outweigh it.", "The gradient at Au is less sure than the known error says. Those of linear gold(I) were 11 to 38% too small, and those of square-planar gold(III) up to 1.9 mm/s off, most of all where the measured one is near zero.", "At Nb1, Nb2 and C, a coarser mesh of k-points may change the gradient by up to a quarter, or by 0.04 × 10²¹ V/m² where it is small.", "The remaining notes are on the crystal's structure and ground state.", "The crystal lies 28 meV per atom above another structure of this formula, one from our own calculations in space group P6_3/mmc."]}, "run_times": {"this_property": ["r²SCAN single point with electric field gradients (4 atoms, 17,150 k-points): 3.9 min on 4 vCPUs (Intel Xeon).", "r²SCAN single point with electric field gradients on a coarser k-mesh as a check (4 atoms, 8,000 k-points): 70 s on 4 vCPUs (Intel Xeon).", "r²SCAN single point (4 atoms, 4,624 k-points): 29 s on 4 vCPUs (AMD EPYC).", "Together these used 22 vCPU-minutes."]}}